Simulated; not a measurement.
{"formula": "Sr4CoTiO8", "space_group": "Cmmm", "property": "a calculation that gave no result", "of": {"calculation": "the dielectric response"}, "method": {"name": "the dielectric response, for the crystal as relaxed in r²SCAN+U (U = 2.3 eV on Co and 1.4 eV on Ti)", "program": "dft"}, "notes": ["Perturbation theory here doesn't take r²SCAN+U with spin. So this calculation moves atoms for the vibrations and the Born charges, and takes the electronic permittivity from HSE06, or failing that from PBEsol. It also repeats the whole in PBEsol, for comparison.", "The remaining notes are on the crystal's structure and ground state.", "In our tests on oxides, the gap in r²SCAN with a U missed measured ones by 0.5 eV on average, and was about as often too wide as too narrow.", "r²SCAN+U can choose the wrong magnetic order, or give one to a crystal that really has none."], "structure": {"cell": {"a": 5.403, "b": 12.521, "c": 5.396}, "sites": [["Sr", "4i", 0, 0.3554, 0], ["Sr", "4j", 0, 0.1436, 0.5], ["Co", "2a", 0, 0, 0], ["Ti", "2c", 0.5, 0, 0.5], ["O", "4i", 0, 0.1541, 0], ["O", "4j", 0, 0.3417, 0.5], ["O", "8o", 0.2459, 0, 0.2449]], "relaxed_in": "r²SCAN+U (U = 2.3 eV on Co and 1.4 eV on Ti)", "starting_structure": "a guess, made by putting other elements into another crystal's structure, and relaxing or resizing it with learned potentials"}, "ground_state": {"method": "r²SCAN+U", "program": "dft", "energy_above_hull_meV_per_atom": 0, "magnetic_order": "antiferromagnetic"}, "notes_on_the_results": {"notes": ["The electrons did not reach self-consistency."]}, "run_times": {"this_calculation": ["r²SCAN+U single point with Berry-phase polarisation, 20 runs (28 atoms, 6×6×6 k-mesh, spin-polarised): 59 s to 8.2 min each on 16 vCPUs, summing to 58 min.", "r²SCAN+U single point with Berry-phase polarisation, with its SCF unconverged, 4 runs (28 atoms, 6×6×6 k-mesh, spin-polarised): 12 to 37 min each on 16 vCPUs, summing to 96 min.", "Together these used 41 vCPU-hours."]}}